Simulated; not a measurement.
{"formula": "Ba2SnTe4", "space_group": "P2_1/m", "property": "electric field gradients and quadrupole couplings", "method": {"name": "r²SCAN+rVV10", "program": "dft", "known_error": "In our tests on 74 crystals, 83 quadrupole couplings of various elements lay typically 10% from the measured ones, and within 25% four times in five, though small ones can be far off."}, "notes": ["The gradients are for atoms at rest. Vzz is the tensor's principal value of largest size. A coupling is the size of eQVzz/h, for the isotope's tabulated quadrupole moment Q (Stone, IAEA, INDC(NDS)-0833, 2021). A site's number counts its element's sites in the structure's order.", "Spin–orbit coupling is left out, which can move the gradients at and beside Sn and Te. In our tests it moved some heavy elements' by next to nothing, and Bi's in Bi₂Se₃ by over half.", "The remaining notes are on the crystal's structure and ground state.", "Without spin–orbit coupling, a narrow gap in r²SCAN+rVV10 of a compound of Sb, Te, Hg or Tl can be too wide as well as too narrow.", "With spin–orbit coupling a gap in r²SCAN+rVV10 is usually too narrow, so it needn't be nearer the real one than the gap without."], "values": {"sites": {"Ba1": {"Vzz_1e21_V_per_m2": -3.78, "asymmetry": 0.61, "Vzz_axis": "at 40° to its shortest bond (to Te)", "isotope": "137Ba", "quadrupole_coupling_size_MHz": 21.6, "highest_NQR_line_MHz": 11.4}, "Ba2": {"Vzz_1e21_V_per_m2": -5.17, "asymmetry": 0.66, "Vzz_axis": "at 37° to its shortest bond (to Te)", "isotope": "137Ba", "quadrupole_coupling_size_MHz": 29.5, "highest_NQR_line_MHz": 15.8}, "Sn": {"Vzz_1e21_V_per_m2": 2.37, "asymmetry": 0.11}, "Te1": {"Vzz_1e21_V_per_m2": 50.2, "asymmetry": 0.01}, "Te2": {"Vzz_1e21_V_per_m2": 49.8, "asymmetry": 0.08}, "Te3": {"Vzz_1e21_V_per_m2": 47.6, "asymmetry": 0.02}}}, "structure": {"cell": {"a": 7.892, "b": 7.775, "c": 9.459, "beta": 107.65}, "sites": [["Ba", "2e", 0.2439, 0.25, 0.0597], ["Ba", "2e", 0.2381, 0.25, 0.5616], ["Sn", "2e", 0.7735, 0.25, 0.6941], ["Te", "2e", 0.5867, 0.25, 0.3984], ["Te", "2e", 0.5903, 0.25, 0.8979], ["Te", "4f", 0.0114, 0.5164, 0.7559]], "relaxed_in": "r²SCAN+rVV10", "starting_structure": "a calculated one from the Alexandria database"}, "ground_state": {"method": "r²SCAN+rVV10", "program": "dft", "energy_above_hull_meV_per_atom": 37, "magnetic_order": "none"}, "notes_on_the_results": {"notes": ["The remaining notes are on the crystal's structure and ground state.", "Another structure of this formula, one built by analogy with a form of Ba₂SnSe₄, in space group P2_1/c, lies 21 meV per atom below the crystal."]}, "run_times": {"this_property": ["r²SCAN+rVV10 single point with electric field gradients (14 atoms, 72 k-points): 20 s on 16 vCPUs (Intel Xeon)."]}}